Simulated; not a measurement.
{"formula": "Si", "space_group": "Fd-3m", "property": "point defect", "of": {"defect": "Ru on Si's site"}, "method": {"name": "DD-RSH-CAM supercell at one k-point, with the atoms relaxed from where r²SCAN left them after a search in PBEsol, and corrected for its size, with r²SCAN's changes of energy in a larger supercell of 128 atoms", "program": "VASP 6.6.1, with our DFT code for the band gap and the permittivities, and pydefect 0.10.1 for the correction", "known_error": "Only four levels of V to Ni in semiconductors were checked, which were 0.5 eV from measured ones on average and up to 1.2; those tests had no larger supercell, no relaxation in the hybrid and no 4d or 5d guest. This method failed a later check on impurities in Si. It missed 2 of 9 measured levels, and we allowed at most a fifth. With each missed one put at a band edge, it was off by 11% of the gap on average, and a guess of mid-gap by 25%. That leaves out 24 more, which it hadn't settled or hadn't been run for."}, "notes": ["Each charge's spin was chosen at a k-point that splits degenerate levels, and in PBEsol unless another came close there, so a higher one may be the true one. Only the nearest neighbours are listed, so longer bonds may be left out."], "structure": {"origin_choice": 2, "cell": {"a": 5.444}, "sites": [["Si", "8a", 0.125, 0.125, 0.125]], "relaxed_in": "r²SCAN", "starting_structure": "a measured one from the Crystallography Open Database"}, "values": {"host_band_gap_eV": 1.08, "stable_charges": [0], "further_charges_may_be_stable": true, "transition_levels": []}, "ground_state": {"method": "r²SCAN", "program": "our DFT code", "energy_above_hull_meV_per_atom": 0, "magnetic_order": "none"}, "notes_on_the_results": {"notes": ["Charges from 0 to −4 were calculated, in a supercell of 54 atoms whose images lie 11.5 Å apart. There, at one mean-value k-point, away from Γ, VASP relaxed 16 defect structures with PBEsol, and then, with r²SCAN, the best at each charge that the defect held. A relaxation stops, often at its first step in the second functional, once it is predicted to gain under 4 meV more in the first or 8 meV in the second, and that gain is counted. One that runs out of steps may have up to 50 meV left. The size correction (after Kumagai and Oba) uses a static permittivity of 11.7.", "VASP then relaxed the perfect cell and three of the defect's structures in DD-RSH-CAM, on the same lattice. The perfect cell's atoms hardly moved. The valence-band top is the perfect cell's highest level, moved by r²SCAN's step from its k-point to the true top, and the gap of 1.1 eV is DD-RSH-CAM's by our DFT code. DD-RSH-CAM's share of exact exchange falls from 100% at short range to 8% at long range, which is the inverse of the crystal's electronic permittivity, and is half way between at 0.4 Å.", "With r²SCAN, VASP also relaxed the states that are stable or nearly so in a larger supercell, of 128 atoms whose images lie 15.4 Å apart, and corrected them likewise. That changed their energies by +0.02 eV at 0, +0.11 eV at −1 and +0.18 eV at −2. DD-RSH-CAM wasn't run in that cell, and its energies at those charges are given the same changes.", "The defect is neutral at every Fermi level, with no level found in the gap. No positive state was found to be stable in the gap. No negative state was found to be stable in the gap (though the crossing (0/−1) lies only 0.07 eV inside the conduction band).", "Counting from the valence-band top, the study from r²SCAN's energies, in HSE06's gap of 1.1 eV, has no level in the gap.", "At a charge of 0, it has 4 Si at 2.31 Å, where Si had 4 Si at 2.36 Å.", "The defect's own relaxation in DD-RSH-CAM gained 0.01 eV at 0, 0.01 eV at −1 and 0.01 eV at −2.", "Where Ru has a partly filled d or f shell, its levels are less sure, since its starting structures and spins come from semilocal functionals, and a hybrid too can misplace such a shell. No run was made at a positive charge, since the search stops where PBEsol shows no level of the defect's own for more holes, so such a state isn't ruled out.", "The functionals r²SCAN, HSE06 and DD-RSH-CAM agree that this defect stays neutral, with no donor or acceptor level. Further charges may be stable in each. These results aren't independent: each hybrid starts from r²SCAN's structures and spins and tries no other charge, and r²SCAN takes HSE06's band edges.", "Across a series of dopants on Si's site in this crystal, r²SCAN, HSE06 and DD-RSH-CAM agree on the trend of the levels that all three give as values. Among 11 dopants, 61 pairs of those levels have the same charges and lie at least 5% of the gap apart in some functional, and all three put 61 of these pairs in the same order. That leaves out any level that one of them doesn't settle, on which they may agree less. On whether a dopant can turn positive, negative, both or neither anywhere in the gap, they agree for 14 of the 19 whose stable charges all three give.", "The remaining notes are on the crystal's structure and ground state.", "At its size, the gap in r²SCAN is typically 20 to 40% too narrow, by our tests, and can be under half the real one."]}, "run_times": {"this_property": ["Our DFT code, r²SCAN DFPT permittivity and Born charges with their ground state (2 atoms, 7×7×7 k-mesh, 12×12×12 k-mesh for the density and further k-points of its own for the field's response): 10 s on 4 vCPUs (Intel Xeon).", "Our DFT code, RPA@r²SCAN dielectric matrix at one q-point with its ground state (2 atoms, 2×2×2 k-mesh, 362 empty bands, 150 eV screening cutoff): 2 s on 4 vCPUs (Intel Xeon).", "Our DFT code, DD-RSH-CAM single point (2 atoms, 7×7×7 k-mesh): 3 s on 16 vCPUs (Intel Xeon).", "Our DFT code, DD-RSH-CAM's screened stand-in single point with band energies (2 atoms, 7×7×7 k-mesh, bands at 3 k-points): 5 s on 16 vCPUs (Intel Xeon).", "Our DFT code, r²SCAN single point (2 atoms, 6×6×6 k-mesh): 5 s on 4 vCPUs (Intel Xeon).", "Our DFT code, HSE06 single point with band energies (2 atoms, 7×7×7 k-mesh, bands at 3 k-points): 4 s on 16 vCPUs (Intel Xeon).", "Our DFT code, r²SCAN single point with band energies (2 atoms, 432 k-points, bands at 4 k-points): 5 s on 4 vCPUs (Intel Xeon).", "Our DFT code, r²SCAN DFPT Γ-point phonons, permittivity and Born charges with their ground state (2 atoms, 7×7×7 k-mesh, 12×12×12 k-mesh for the density and further k-points of its own for the field's response): 14 s on 4 vCPUs (Intel Xeon).", "pydefect, finite-size charge corrections, 19 runs: 1 to 3 s each on 4 vCPUs (AMD EPYC), summing to 35 s.", "Its runs, timed or not, include those on the perfect crystal, and the semilocal search for the defect's structures."]}}